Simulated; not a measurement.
{"formula": "HfZr3O8", "space_group": "I-42m", "property": "point defect", "of": {"defect": "interstitial O"}, "method": {"name": "r²SCAN supercell at one k-point, searched from several starting structures in PBEsol, corrected for its size, and set against HSE06's band edges, with the energies of the states that are stable or nearly so from a larger supercell of 144 atoms", "program": "VASP 6.6.1, with our DFT code for the band edges and the permittivity, and pydefect 0.10.1 for the correction", "known_error": "This sort of defect wasn't checked systematically, but donors' levels deeper than 0.1 eV were 0.4 eV from measured ones on average, and anion vacancies' 0.6 eV; formation energies were 0.5 eV off for Schottky and Frenkel pairs, nearly all in halides, and a like calculation of neutral oxygen vacancies was 0.8 eV off; those tests had no larger supercell."}, "notes": ["Charges from +4 to −2 were calculated, in a supercell of 60 atoms whose images lie 9.6 Å apart. There, at one mean-value k-point, away from Γ, VASP relaxed 34 defect structures with PBEsol, and then, with r²SCAN, the best at each charge that the defect held. A relaxation stops, often at its first step in the second functional, once it is predicted to gain under 4 meV more in the first or 8 meV in the second, and that gain is counted. One that runs out of steps may have up to 50 meV left. The size correction (after Kumagai and Oba) uses a static permittivity of 18 to 86 by axis.", "Each charge's spin was chosen in PBEsol, at a k-point that splits degenerate levels, so a higher one may be the true one. Only its likeliest places were calculated, so a lower one may have been missed. Only the nearest neighbours are listed, so longer bonds may be left out. HSE06 often makes so wide a gap too narrow, by a few tenths of an eV or, in the widest, by over 2 eV, so levels may lie further from one edge or both than is given, and one just inside the true gap may be missed. The edges' error also passes into the formation energies of charged states, and of those with a shallow or localised carrier.", "The remaining notes are on the crystal's structure and ground state.", "The gap in r²SCAN is typically 20 to 30% too narrow, by our tests."], "caution": "Some of these results are doubtful; see the notes after them.", "values": {"host_band_gap_eV": 5.83, "stable_charges": [0, -2], "further_charges_may_be_stable": true, "transition_levels": [{"charges": "0/-2", "above_valence_band_eV": 2.23, "below_conduction_band_eV": 3.6}], "formation_energy_with_fermi_level_at_valence_band_top_eV": {"0": 3.03, "-2": 7.49}, "formation_energy_with_fermi_level_in_mid_gap_eV": 1.66, "growth_for_these_energies": {"favours_the_defect": "most", "chemical_potentials_from_elements_at_0_K_eV": {"O": -1.1}, "in_equilibrium_with": ["the phases into which the crystal would decompose, in its place", "O₂ gas at 1000 K and 1 bar"]}, "opposite_growth": {"chemical_potentials_from_elements_at_0_K_eV": {"O": -5.42}, "in_equilibrium_with": ["the phases into which the crystal would decompose, in its place", "solid HfO₂ from the Materials Project", "solid ZrO (structure by analogy)"], "adds_to_formation_energy_eV": 4.32}}, "structure": {"cell": {"a": 5.084, "c": 10.444}, "sites": [["Hf", "2a", 0, 0, 0], ["Zr", "2b", 0, 0, 0.5], ["Zr", "4d", 0, 0.5, 0.25], ["O", "8i", 0.2487, 0.2487, 0.098], ["O", "8i", 0.2501, 0.2501, 0.8487]], "relaxed_in": "r²SCAN", "starting_structure": "an ordered model of a disordered alloy, made by putting other elements into a structure from the Materials Project or the Crystallography Open Database and relaxing it with the learned potential PET-OMat"}, "ground_state": {"method": "r²SCAN", "program": "our DFT code", "energy_above_hull_meV_per_atom": 32, "magnetic_order": "none"}, "notes_on_the_results": {"notes": ["Aligned by the mean electrostatic potential, HSE06's valence-band top lies 0.71 eV below r²SCAN's, and its conduction-band bottom 0.41 eV above r²SCAN's, whose gap is 4.71 eV with the supercell's settings. These values leave out spin–orbit coupling, which hardly changes the ground state's gap. Unless it is said below, a deep level stays put while those edges move, so its depth changes by that edge's shift.", "With r²SCAN, VASP also relaxed the states that are stable or nearly so in a larger supercell, of 144 atoms whose images lie 12.0 Å apart, and corrected them likewise. That changed their energies by +0.24 eV at +4, +0.61 eV at +3, +0.43 eV at +2, +0.04 eV at +1, 0.00 eV at 0, −0.10 eV at −1, −0.06 eV at −1 with the hole trapped and −0.04 eV at −2. The results include those changes, while the structures, the relaxation that follows a capture and any other state's energy are the first cell's. Counting from the valence-band top, the first cell alone gave (+4/+3) at 0.51 eV; (+3/+2) at 1.26 eV; (+2/0) at 1.38 eV; (0/−2) at 2.25 eV. Not all of that is settled. A still larger cell might move (+4/+3), (+3/+2) and (+2/0) by up to as much again, either way.", "The level (0/−2) takes more than one electron at once (negative U), and there the charge −1 lies 0.39 eV higher with its hole self-trapped (and its self-interaction taken out).", "At a charge of −2, it has 5 Zr at 2.24 to 2.39 Å and 8 O at 2.33 to 2.52 Å. At a charge of 0, it has 1 O at 1.48 Å, and one O atom has moved 0.9 Å away from it. At a charge of +2, it has 1 O at 1.46 Å, and 2 O atoms have moved 0.8 to 1.0 Å off their sites. At a charge of +3, with one unpaired electron and 72% of the atoms' spin on two O, it has 1 O at 1.42 Å, and one O atom has moved 1.0 Å towards it. At a charge of +4, it has 2 O at 1.48 Å, and 2 O atoms have moved 1.1 to 1.2 Å off their sites.", "These energies put the crystal 32 meV per atom above its competing phases of other formulas, so it is taken as level with them, which narrows the chemical potentials' range or fixes them. From its element at 0 K, whatever else that would form, it costs 1.10 eV less.", "The following capture's numbers are only for information, and aren't settled, since one of its two states is never stable. At a charge of −1 the defect can capture an electron from the conduction-band bottom, which frees 3.99 eV. The atoms then move, by 7.5 amu^½ Å in mass-weighted distance, and give 1.72 eV to phonons, so the emission peaks at 2.26 eV. Of that relaxation, 0.34 eV is the correction for the cell's size, mostly for the ions' polarisation beyond it. The motion and its forces are only those within the cell. By the forces that set off that motion, the phonons' mean energy is 58 meV, and so the Huang–Rhys factor is 30. That makes the band 0.75 eV wide at half its height in the cold, and 0.83 eV at 300 K. The two states' parabolas cross 0.74 eV up, which is the classical barrier to capture without light. Any error in HSE06's gap passes into these energies. This capture is at the level (−1/−2), 1.84 eV above the valence-band top and 3.99 eV below the conduction-band bottom. That isn't among the levels above, since the state at a charge of −1 misses being stable by 0.39 eV where it comes nearest. In that state the hole traps itself. It is shared by two O, which close from 2.39 to 2.02 Å and hold 42% and 37% of its orbital.", "At a charge of −2 at least one starting structure didn't settle, or rearranged the whole cell, and is left out.", "At a charge of +2, but for the move of the valence-band top to HSE06's, holes are bound hardly more deeply than in the perfect crystal, if at all, and may lie on the host. So that charge isn't counted. Whether a charge more positive than 0 is stable isn't known, since that turns on an energy that this method can't give.", "These numbers aren't settled, and are only for information. With the Fermi level at the valence-band top, the formation energy came out at −1.27 eV at a charge of +4, −0.38 eV at +3, 0.69 eV at +2 and 2.42 eV at +1. Counted from the valence-band top, the runs put the level (+4/+3) at 0.89 eV, the level (+3/+2) at 1.07 eV and the level (+2/0) at 1.17 eV.", "With the Fermi level at the valence-band top, the formation energy is 5.64 eV at a charge of −1. By these runs that charge is never stable.", "O₂ is taken as no richer than at 1000 K and 1 bar, and all else is at 0 K. With the Fermi level less than 2.09 eV below the conduction-band bottom its energy is below zero, so it would form until it had pushed the Fermi level back."]}, "run_times": {"this_property": ["Our DFT code, HSE06 single point with band energies (12 atoms, 75 k-points, bands at 7 k-points): 78 s on 16 vCPUs (AMD EPYC).", "Our DFT code, r²SCAN single point with band energies (12 atoms, 147 k-points, bands at 4 k-points): 10 s on 4 vCPUs (AMD EPYC).", "Our DFT code, r²SCAN DFPT Γ-point phonons, permittivity and Born charges with their ground state (12 atoms, 75 k-points, 75-point k-mesh for the density and further k-points of its own for the field's response): 21 s on 16 vCPUs (AMD EPYC).", "pydefect, finite-size charge corrections, 47 runs: 1 to 4 s each on 4 vCPUs (AMD EPYC), summing to 1.9 min.", "Its runs, timed or not, include those on the perfect crystal, and any on an element, but not those behind its hull of competing phases."]}}